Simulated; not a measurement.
{"series": "the dangling bonds of one stack, in a stack of SiO₂ on Si(110)", "what_changes": "its site", "about": "These values are gathered from the members' own records, and the series may have further members that aren't given here. A pair of members is compared in the methods that have both. The methods disagree on it if two put it in opposite orders, each by more than any stated margin, and it's otherwise too close to tell if one is within that margin. Signs are counted likewise. A percentage is null where the mean size is within the margin. Agreement between methods doesn't show that they're right.", "quantities": [{"quantity": "the level 0/−1, in eV over the valence edge of Si", "methods_and_checks": ["Plane-wave PAW DFT, with waves that fade out about a cutoff of 510 eV and end at 561, the one k-point (¼, ¼, ¼) and 0.01 eV of Gaussian smearing. The meta-GGA r²SCAN and the screened hybrid HSE06 each relaxed all the atoms, at a fixed lattice. Each cell is a periodic stack of 200 to 350 atoms or so, and a charge's images are corrected for in a model of layered dielectrics. Each charge has the lowest form that a search found near that site with the charge kept at the defect. Where a level lies outside the stack's gap, one of its charges is only metastable, and may lie several eV over a form that gives its carrier to the bands. A layer's band edges are calculated apart, in the same functional on a k-mesh, and lined up by the potential at its inner atoms. They are the bulk material's, and lack a thin layer's confinement, though a monolayer's are those of the lone sheet. A crystal's have r²SCAN's shift from spin–orbit coupling, which nothing else has, and a glass's lie in the tails of its bands. Against 10 measured levels of dangling bonds at Si and SiC under SiO₂, HSE06 was 0.58 eV off on average (28% of the gap). That failed our check, as it did no better between like cases than predicting no change. On Si its +1/0 levels were on average 0.31 eV too low (28%), and its 0/−1 levels 0.13 eV too high (12%). On SiC those of a C adatom over a second-layer C, which may not be the measured centre, were 2.01 eV too high (62%). Against 46 measured levels of main-group defects in bulk crystals, placed in the middle of such stacks' channels, HSE06 gave a value for 43, and was 0.13 eV off on average (7% of the gap). That missed our marks, but beat predicting no change between like cases. Against 24 measured levels of transition metals placed likewise, HSE06 was 0.18 eV off on average (13% of the gap). That passed our check. Against 9 measured levels in insulators, which are less surely assigned, HSE06 gave a value for 7, and was 0.54 eV off on average (8% of the insulator's calculated gap), mostly too low. That missed our marks, but beat predicting no change between like cases. Against 36 measured valence offsets at insulators, HSE06 was 0.73 eV off on average (36% of their size), mostly too low. That missed our marks, but beat predicting no change between like cases. HSE06's isotropic hyperfine couplings were a median of 22% from 9 measured ones. That missed our marks, but beat predicting no change between like cases."], "members": [{"member": "a dangling bond on O, backed by one Si, 5.8 Å into the amorphous SiO₂ from interface 1, Si(110) under SiO₂ (at H129)", "HSE06": -0.41, "HISS": -0.14, "TASK": -0.36}, {"member": "a dangling bond on Si, backed by three O, 4.3 Å into the amorphous SiO₂ from interface 2, Si(110) under SiO₂ (at H127)", "HSE06": 2.01, "HISS": 2.4, "TASK": 2.06}, {"member": "a dangling bond on Si, backed by three Si (a centre of the Pb family), 0.8 Å into the Si from interface 2, Si(110) under SiO₂ (at H124)", "HISS": 1.47, "TASK": 1.03, "r²SCAN": 0.89}, {"member": "a dangling bond on Si, backed by three Si (a centre of the Pb family), 0.9 Å into the Si from interface 2, Si(110) under SiO₂ (at H125)", "HSE06": 1.13, "HISS": 1.46, "TASK": 0.97, "r²SCAN": 0.88}, {"member": "a dangling bond on Si, backed by three Si (a centre of the Pb family), 1.0 Å into the Si from interface 1, Si(110) under SiO₂ (at H121)", "HSE06": 0.93, "HISS": 1.26, "TASK": 0.64, "r²SCAN": 0.66}, {"member": "a dangling bond on Si, backed by two O and one Si, 1.4 Å into the amorphous SiO₂ from interface 1, Si(110) under SiO₂ (at H123)", "HSE06": 1.54, "HISS": 1.91, "TASK": 1.44, "r²SCAN": 1.25}]}, {"quantity": "the formation energy of charge 0, in eV, from the site with its H, with atoms exchanged with their elements", "methods_and_checks": ["Plane-wave PAW DFT, with waves that fade out about a cutoff of 510 eV and end at 561, the one k-point (¼, ¼, ¼) and 0.01 eV of Gaussian smearing. The meta-GGA r²SCAN and the screened hybrid HSE06 each relaxed all the atoms, at a fixed lattice. Each cell is a periodic stack of 200 to 350 atoms or so, and a charge's images are corrected for in a model of layered dielectrics. Each charge has the lowest form that a search found near that site with the charge kept at the defect. Where a level lies outside the stack's gap, one of its charges is only metastable, and may lie several eV over a form that gives its carrier to the bands. A layer's band edges are calculated apart, in the same functional on a k-mesh, and lined up by the potential at its inner atoms. They are the bulk material's, and lack a thin layer's confinement, though a monolayer's are those of the lone sheet. A crystal's have r²SCAN's shift from spin–orbit coupling, which nothing else has, and a glass's lie in the tails of its bands. Against 10 measured levels of dangling bonds at Si and SiC under SiO₂, HSE06 was 0.58 eV off on average (28% of the gap). That failed our check, as it did no better between like cases than predicting no change. On Si its +1/0 levels were on average 0.31 eV too low (28%), and its 0/−1 levels 0.13 eV too high (12%). On SiC those of a C adatom over a second-layer C, which may not be the measured centre, were 2.01 eV too high (62%). Against 46 measured levels of main-group defects in bulk crystals, placed in the middle of such stacks' channels, HSE06 gave a value for 43, and was 0.13 eV off on average (7% of the gap). That missed our marks, but beat predicting no change between like cases. Against 24 measured levels of transition metals placed likewise, HSE06 was 0.18 eV off on average (13% of the gap). That passed our check. Against 9 measured levels in insulators, which are less surely assigned, HSE06 gave a value for 7, and was 0.54 eV off on average (8% of the insulator's calculated gap), mostly too low. That missed our marks, but beat predicting no change between like cases. Against 36 measured valence offsets at insulators, HSE06 was 0.73 eV off on average (36% of their size), mostly too low. That missed our marks, but beat predicting no change between like cases. HSE06's isotropic hyperfine couplings were a median of 22% from 9 measured ones. That missed our marks, but beat predicting no change between like cases."], "members": [{"member": "a dangling bond on O, backed by one Si, 5.8 Å into the amorphous SiO₂ from interface 1, Si(110) under SiO₂ (at H129)", "HSE06": 3.21, "HISS": 3.24}, {"member": "a dangling bond on Si, backed by three O, 4.3 Å into the amorphous SiO₂ from interface 2, Si(110) under SiO₂ (at H127)", "HSE06": 1.98, "HISS": 2.06, "r²SCAN": 1.92}, {"member": "a dangling bond on Si, backed by three Si (a centre of the Pb family), 0.8 Å into the Si from interface 2, Si(110) under SiO₂ (at H124)", "HSE06": 1.09, "HISS": 1.16, "r²SCAN": 1.04}, {"member": "a dangling bond on Si, backed by three Si (a centre of the Pb family), 0.9 Å into the Si from interface 2, Si(110) under SiO₂ (at H125)", "HSE06": 1.03, "HISS": 1.11, "r²SCAN": 0.99}, {"member": "a dangling bond on Si, backed by three Si (a centre of the Pb family), 1.0 Å into the Si from interface 1, Si(110) under SiO₂ (at H121)", "HSE06": 1.18, "HISS": 1.24, "r²SCAN": 1.12}, {"member": "a dangling bond on Si, backed by two O and one Si, 1.4 Å into the amorphous SiO₂ from interface 1, Si(110) under SiO₂ (at H123)", "HSE06": 1.54, "HISS": 1.63, "r²SCAN": 1.5}], "agreement": {"margin": 0.05, "all methods": {"on_each_member's_sign": {"agree": 6, "disagree": 0}, "on_each_pair's_order": {"agree": 14, "disagree": 0, "too_close_to_tell": 1}}, "HISS against HSE06": {"on_each_member's_sign": {"agree": 6, "disagree": 0}, "on_each_pair's_order": {"agree": 14, "disagree": 0, "too_close_to_tell": 1}, "mean_difference": 0.0683, "mean_absolute_difference_as_percent_of_the_mean_size": 4.1, "mean_absolute_difference_in_changes_between_members_as_percent_of_their_mean_size": 2.7}, "r²SCAN against HSE06": {"on_each_member's_sign": {"agree": 5, "disagree": 0}, "on_each_pair's_order": {"agree": 9, "disagree": 0, "too_close_to_tell": 1}, "mean_difference": -0.05, "mean_absolute_difference_as_percent_of_the_mean_size": 3.7, "mean_absolute_difference_in_changes_between_members_as_percent_of_their_mean_size": 2.6}}}, {"quantity": "the formation energy of charge −1, in eV, from the site with its H, with atoms exchanged with their elements and the Fermi level at the valence edge of Si", "methods_and_checks": ["Plane-wave PAW DFT, with waves that fade out about a cutoff of 510 eV and end at 561, the one k-point (¼, ¼, ¼) and 0.01 eV of Gaussian smearing. The meta-GGA r²SCAN and the screened hybrid HSE06 each relaxed all the atoms, at a fixed lattice. Each cell is a periodic stack of 200 to 350 atoms or so, and a charge's images are corrected for in a model of layered dielectrics. Each charge has the lowest form that a search found near that site with the charge kept at the defect. Where a level lies outside the stack's gap, one of its charges is only metastable, and may lie several eV over a form that gives its carrier to the bands. A layer's band edges are calculated apart, in the same functional on a k-mesh, and lined up by the potential at its inner atoms. They are the bulk material's, and lack a thin layer's confinement, though a monolayer's are those of the lone sheet. A crystal's have r²SCAN's shift from spin–orbit coupling, which nothing else has, and a glass's lie in the tails of its bands. Against 10 measured levels of dangling bonds at Si and SiC under SiO₂, HSE06 was 0.58 eV off on average (28% of the gap). That failed our check, as it did no better between like cases than predicting no change. On Si its +1/0 levels were on average 0.31 eV too low (28%), and its 0/−1 levels 0.13 eV too high (12%). On SiC those of a C adatom over a second-layer C, which may not be the measured centre, were 2.01 eV too high (62%). Against 46 measured levels of main-group defects in bulk crystals, placed in the middle of such stacks' channels, HSE06 gave a value for 43, and was 0.13 eV off on average (7% of the gap). That missed our marks, but beat predicting no change between like cases. Against 24 measured levels of transition metals placed likewise, HSE06 was 0.18 eV off on average (13% of the gap). That passed our check. Against 9 measured levels in insulators, which are less surely assigned, HSE06 gave a value for 7, and was 0.54 eV off on average (8% of the insulator's calculated gap), mostly too low. That missed our marks, but beat predicting no change between like cases. Against 36 measured valence offsets at insulators, HSE06 was 0.73 eV off on average (36% of their size), mostly too low. That missed our marks, but beat predicting no change between like cases. HSE06's isotropic hyperfine couplings were a median of 22% from 9 measured ones. That missed our marks, but beat predicting no change between like cases."], "members": [{"member": "a dangling bond on O, backed by one Si, 5.8 Å into the amorphous SiO₂ from interface 1, Si(110) under SiO₂ (at H129)", "HSE06": 2.8, "HISS": 3.1, "r²SCAN": 2.42}, {"member": "a dangling bond on Si, backed by three O, 4.3 Å into the amorphous SiO₂ from interface 2, Si(110) under SiO₂ (at H127)", "HSE06": 3.99, "HISS": 4.46}, {"member": "a dangling bond on Si, backed by three Si (a centre of the Pb family), 0.8 Å into the Si from interface 2, Si(110) under SiO₂ (at H124)", "HSE06": 2.23, "HISS": 2.64, "r²SCAN": 1.93}, {"member": "a dangling bond on Si, backed by three Si (a centre of the Pb family), 0.9 Å into the Si from interface 2, Si(110) under SiO₂ (at H125)", "HSE06": 2.16, "HISS": 2.57, "r²SCAN": 1.87}, {"member": "a dangling bond on Si, backed by three Si (a centre of the Pb family), 1.0 Å into the Si from interface 1, Si(110) under SiO₂ (at H121)", "HSE06": 2.1, "HISS": 2.5, "r²SCAN": 1.78}, {"member": "a dangling bond on Si, backed by two O and one Si, 1.4 Å into the amorphous SiO₂ from interface 1, Si(110) under SiO₂ (at H123)", "HSE06": 3.08, "HISS": 3.55, "r²SCAN": 2.75}], "agreement": {"margin": 0.05, "all methods": {"on_each_member's_sign": {"agree": 6, "disagree": 0}, "on_each_pair's_order": {"agree": 15, "disagree": 0}}, "HISS against HSE06": {"on_each_member's_sign": {"agree": 6, "disagree": 0}, "on_each_pair's_order": {"agree": 15, "disagree": 0}, "mean_difference": 0.41, "mean_absolute_difference_as_percent_of_the_mean_size": 15.0, "mean_absolute_difference_in_changes_between_members_as_percent_of_their_mean_size": 8.3}, "r²SCAN against HSE06": {"on_each_member's_sign": {"agree": 5, "disagree": 0}, "on_each_pair's_order": {"agree": 10, "disagree": 0}, "mean_difference": -0.324, "mean_absolute_difference_as_percent_of_the_mean_size": 13.1, "mean_absolute_difference_in_changes_between_members_as_percent_of_their_mean_size": 8.1}}}, {"quantity": "the level +1/0, in eV over the valence edge of Si", "methods_and_checks": ["Plane-wave PAW DFT, with waves that fade out about a cutoff of 510 eV and end at 561, the one k-point (¼, ¼, ¼) and 0.01 eV of Gaussian smearing. The meta-GGA r²SCAN and the screened hybrid HSE06 each relaxed all the atoms, at a fixed lattice. Each cell is a periodic stack of 200 to 350 atoms or so, and a charge's images are corrected for in a model of layered dielectrics. Each charge has the lowest form that a search found near that site with the charge kept at the defect. Where a level lies outside the stack's gap, one of its charges is only metastable, and may lie several eV over a form that gives its carrier to the bands. A layer's band edges are calculated apart, in the same functional on a k-mesh, and lined up by the potential at its inner atoms. They are the bulk material's, and lack a thin layer's confinement, though a monolayer's are those of the lone sheet. A crystal's have r²SCAN's shift from spin–orbit coupling, which nothing else has, and a glass's lie in the tails of its bands. Against 10 measured levels of dangling bonds at Si and SiC under SiO₂, HSE06 was 0.58 eV off on average (28% of the gap). That failed our check, as it did no better between like cases than predicting no change. On Si its +1/0 levels were on average 0.31 eV too low (28%), and its 0/−1 levels 0.13 eV too high (12%). On SiC those of a C adatom over a second-layer C, which may not be the measured centre, were 2.01 eV too high (62%). Against 46 measured levels of main-group defects in bulk crystals, placed in the middle of such stacks' channels, HSE06 gave a value for 43, and was 0.13 eV off on average (7% of the gap). That missed our marks, but beat predicting no change between like cases. Against 24 measured levels of transition metals placed likewise, HSE06 was 0.18 eV off on average (13% of the gap). That passed our check. Against 9 measured levels in insulators, which are less surely assigned, HSE06 gave a value for 7, and was 0.54 eV off on average (8% of the insulator's calculated gap), mostly too low. That missed our marks, but beat predicting no change between like cases. Against 36 measured valence offsets at insulators, HSE06 was 0.73 eV off on average (36% of their size), mostly too low. That missed our marks, but beat predicting no change between like cases. HSE06's isotropic hyperfine couplings were a median of 22% from 9 measured ones. That missed our marks, but beat predicting no change between like cases."], "members": [{"member": "a dangling bond on Si, backed by three O, 4.3 Å into the amorphous SiO₂ from interface 2, Si(110) under SiO₂ (at H127)", "TASK": -0.03}, {"member": "a dangling bond on Si, backed by three Si (a centre of the Pb family), 0.8 Å into the Si from interface 2, Si(110) under SiO₂ (at H124)", "HSE06": 0.16, "HISS": 0.25, "TASK": -0.07, "r²SCAN": -0.06}, {"member": "a dangling bond on Si, backed by three Si (a centre of the Pb family), 0.9 Å into the Si from interface 2, Si(110) under SiO₂ (at H125)", "HSE06": 0.16, "HISS": 0.24, "TASK": -0.1, "r²SCAN": -0.07}, {"member": "a dangling bond on Si, backed by three Si (a centre of the Pb family), 1.0 Å into the Si from interface 1, Si(110) under SiO₂ (at H121)", "HSE06": 0.08, "HISS": 0.15, "TASK": -0.25, "r²SCAN": -0.13}, {"member": "a dangling bond on Si, backed by two O and one Si, 1.4 Å into the amorphous SiO₂ from interface 1, Si(110) under SiO₂ (at H123)", "HSE06": 0.62, "HISS": 0.77, "TASK": 0.24, "r²SCAN": 0.29}]}, {"quantity": "the formation energy of charge +1, in eV, from the site with its H, with atoms exchanged with their elements and the Fermi level at the valence edge of Si", "methods_and_checks": ["Plane-wave PAW DFT, with waves that fade out about a cutoff of 510 eV and end at 561, the one k-point (¼, ¼, ¼) and 0.01 eV of Gaussian smearing. The meta-GGA r²SCAN and the screened hybrid HSE06 each relaxed all the atoms, at a fixed lattice. Each cell is a periodic stack of 200 to 350 atoms or so, and a charge's images are corrected for in a model of layered dielectrics. Each charge has the lowest form that a search found near that site with the charge kept at the defect. Where a level lies outside the stack's gap, one of its charges is only metastable, and may lie several eV over a form that gives its carrier to the bands. A layer's band edges are calculated apart, in the same functional on a k-mesh, and lined up by the potential at its inner atoms. They are the bulk material's, and lack a thin layer's confinement, though a monolayer's are those of the lone sheet. A crystal's have r²SCAN's shift from spin–orbit coupling, which nothing else has, and a glass's lie in the tails of its bands. Against 10 measured levels of dangling bonds at Si and SiC under SiO₂, HSE06 was 0.58 eV off on average (28% of the gap). That failed our check, as it did no better between like cases than predicting no change. On Si its +1/0 levels were on average 0.31 eV too low (28%), and its 0/−1 levels 0.13 eV too high (12%). On SiC those of a C adatom over a second-layer C, which may not be the measured centre, were 2.01 eV too high (62%). Against 46 measured levels of main-group defects in bulk crystals, placed in the middle of such stacks' channels, HSE06 gave a value for 43, and was 0.13 eV off on average (7% of the gap). That missed our marks, but beat predicting no change between like cases. Against 24 measured levels of transition metals placed likewise, HSE06 was 0.18 eV off on average (13% of the gap). That passed our check. Against 9 measured levels in insulators, which are less surely assigned, HSE06 gave a value for 7, and was 0.54 eV off on average (8% of the insulator's calculated gap), mostly too low. That missed our marks, but beat predicting no change between like cases. Against 36 measured valence offsets at insulators, HSE06 was 0.73 eV off on average (36% of their size), mostly too low. That missed our marks, but beat predicting no change between like cases. HSE06's isotropic hyperfine couplings were a median of 22% from 9 measured ones. That missed our marks, but beat predicting no change between like cases."], "members": [{"member": "a dangling bond on Si, backed by three O, 4.3 Å into the amorphous SiO₂ from interface 2, Si(110) under SiO₂ (at H127)", "r²SCAN": 1.38}, {"member": "a dangling bond on Si, backed by three Si (a centre of the Pb family), 0.8 Å into the Si from interface 2, Si(110) under SiO₂ (at H124)", "HSE06": 0.93, "HISS": 0.92, "r²SCAN": 1.1}, {"member": "a dangling bond on Si, backed by three Si (a centre of the Pb family), 0.9 Å into the Si from interface 2, Si(110) under SiO₂ (at H125)", "HSE06": 0.88, "HISS": 0.87, "r²SCAN": 1.06}, {"member": "a dangling bond on Si, backed by three Si (a centre of the Pb family), 1.0 Å into the Si from interface 1, Si(110) under SiO₂ (at H121)", "HSE06": 1.1, "r²SCAN": 1.24}, {"member": "a dangling bond on Si, backed by two O and one Si, 1.4 Å into the amorphous SiO₂ from interface 1, Si(110) under SiO₂ (at H123)", "HSE06": 0.93, "HISS": 0.86, "r²SCAN": 1.21}]}]}